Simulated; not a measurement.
{"formula": "La2Mg2Sb3", "space_group": "C2/m", "property": "orbital make-up of the electronic states", "method": {"name": "r²SCAN+rVV10, with Löwdin's projections of the states", "program": "our DFT code", "known_error": "In our tests on 61 crystals, our DFT code and VASP agreed within 0.05 eV on a centre and 1 point on a share nine times in ten, but another choice of orbitals often changes a share by 10 to 60% of itself, and typically moves a centre by 0.1 eV, or by 0.3 for an early metal's d and 0.7 for a metal's p."}, "notes": ["Our DFT code projects the states on free atoms' orbitals, made orthogonal by Löwdin's method, and our own script averages over energy, so counts and shares are approximate.", "A shell's centre is the mean energy of the middle 80% of its filled states, over all its element's atoms, and its marks are the means around their 10% and 90% points. Its count includes its share of the bonds, so a formally empty shell has one too.", "Energies are from the Fermi level, and states are counted down to −12 eV, or −17 for La 5d, Sb 5s and Sb 5p. A shell may have gaps between its marks, so its centre is a mean and needn't be a level. Weight in a distant band can pull a mark far out, and the centre too.", "Densities of states are of both spins, and are converged to about 5%, except beside narrow peaks and in dips. Those at the Fermi level are averaged over about 0.1 eV, so beside a steep edge they take in its tail.", "The rest of the states lies in shells that aren't named, such as most elements' outer s, or in no orbital, as between the atoms. Most metals' empty p shells aren't projected on, so their neighbours' counts and shares take in part of that weight.", "The d shell of La is wide enough to take in part of the neighbours' states, so its weight in the filled states and at the Fermi level can be too high.", "The f shell of La is empty in the free atom, so its count is mixed in from other states, and its weight in the filled states and at the Fermi level depends much on the projection.", "These states are calculated without spin–orbit coupling, which would split Sb 5p."], "caution": "The crystal's structure or ground state is in some doubt; see the notes after the results.", "values": {"filled_shells": {"La 5d": {"electrons_per_atom": 2.2, "centre_eV": -2.69, "lower_mark_eV": null, "upper_mark_eV": -0.2}, "La 4f": {"electrons_per_atom": 0.2, "centre_eV": -1.99, "lower_mark_eV": -4.5, "upper_mark_eV": -0.5}, "Sb 5s": {"electrons_per_atom": 1.6, "centre_eV": -9.77, "lower_mark_eV": -10.4, "upper_mark_eV": -7.9}, "Sb 5p": {"electrons_per_atom": 4.2, "centre_eV": -2.94, "lower_mark_eV": -4.6, "upper_mark_eV": -1.7}}, "states_at_the_fermi_level_per_eV_per_atom": 0.59, "mean_states_per_eV_per_atom_in_ranges_from_the_fermi_level": {"−1.5 to 0 eV": 0.22, "−0.3 to 0 eV": 0.4, "0 to 0.3 eV": 0.55, "0 to 1.5 eV": 1.44}, "shares_at_the_fermi_level_percent": {"La 5d": 71, "Sb 5p": 8, "La 4f": 5, "Sb 5s": 1, "the rest": 15}, "states_at_the_fermi_level_per_eV_per_atom_of_its_element": {"La 5d": 1.47, "La 4f": 0.094, "Sb 5s": 0.012, "Sb 5p": 0.12}}, "structure": {"cell": {"a": 16.609, "b": 4.523, "c": 13.262, "beta": 123.69}, "sites": [["La", "4i", 0.0954, 0, 0.4568], ["La", "4i", 0.2339, 0, 0.8388], ["Mg", "4i", 0.0942, 0, 0.1697], ["Mg", "4i", 0.4566, 0, 0.1829], ["Sb", "4i", 0.1147, 0, 0.9701], ["Sb", "4i", 0.334, 0, 0.6737], ["Sb", "4i", 0.4052, 0, 0.3513]], "relaxed_in": "r²SCAN+rVV10", "starting_structure": "a calculated one from the Alexandria database"}, "ground_state": {"method": "r²SCAN+rVV10", "program": "our DFT code", "energy_above_hull_meV_per_atom": 50, "magnetic_order": "ferromagnetic", "kind_of_order_is_decided_in_this_method": false}, "notes_on_the_results": {"notes": ["Part of La 5d lies far down, among the s bands, which pull its lower mark down to −7.6 eV, so that isn't given as a value.", "Within 1.5 eV of the Fermi level the density of states, per eV and atom and averaged over about 0.1 eV, is highest (5.79) at the upper end of that range. Within 1.5 eV of the Fermi level it is lowest (0.010) at −0.75 eV.", "The remaining notes are on the crystal's structure and ground state.", "The magnetic order is undecided, since the lowest states are too close to rank with confidence. DFT often gives a metal weak moments that the real one lacks, so this one's may not be real."]}, "run_times": {"this_property": ["Our DFT code, r²SCAN+rVV10 single point with density of states (14 atoms, 8×8×8 k-mesh, 16×16×16 k-mesh for the density of states, spin-polarised): 10 min on 16 vCPUs (AMD EPYC).", "Our DFT code, r²SCAN+rVV10 single point with density of states (14 atoms, 13×13×13 k-mesh, 16×16×16 k-mesh for the density of states, spin-polarised): 11 min on 32 vCPUs (AMD EPYC).", "Together these used 8.4 vCPU-hours."]}}